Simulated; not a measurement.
{"formula": "TaH2", "space_group": "Fm-3m", "property": "Bader charges", "method": {"name": "r²SCAN, with Bader's analysis of the density", "program": "our DFT code", "known_error": "In our tests on over 100 crystals, our DFT code's and VASP's mean charges of an element differed by 0.01 e in the median, and by about 0.3 e at most, in perchlorates, where our DFT code's match a calculation with all the electrons."}, "notes": ["A Bader charge is not an oxidation state: in a salt it's usually smaller, and in an alloy it also counts how the atoms share the space.", "Our own script averages the atoms' charges, and gives any maximum of the density on a bond between two like atoms of a non-metal or metalloid to those atoms.", "Electrons between the atoms, as in an electride, count as an atom's unless the density has a maximum there.", "The values leave out spin–orbit coupling.", "The remaining notes are on the crystal's structure and ground state.", "A real form can lie above another if it is made at high pressure or temperature. DFT can also misrank two forms, as r²SCAN puts rutile above anatase, and hcp Co above bcc."], "caution": "The crystal's structure or ground state is in some doubt; see the notes after the results.", "values": {"mean_charges_e": {"Ta": 1.41, "H": -0.7}, "mean_basin_volumes_Å3": {"Ta": 13.4, "H": 4.8}}, "structure": {"cell": {"a": 4.511}, "sites": [["Ta", "4a", 0, 0, 0], ["H", "8c", 0.25, 0.25, 0.25]], "relaxed_in": "r²SCAN", "starting_structure": "a calculated one from the Materials Project"}, "ground_state": {"method": "r²SCAN", "program": "our DFT code", "energy_above_hull_meV_per_atom": 45, "magnetic_order": "none"}, "notes_on_the_results": {"notes": ["The remaining notes are on the crystal's structure and ground state.", "Another structure of this formula, one from OQMD in space group P6_3mc, lies 35 meV per atom below the crystal."]}, "run_times": {"this_property": ["Our DFT code, r²SCAN single point with Bader charges (3 atoms, 21×21×21 k-mesh): 4 s on 4 vCPUs (AMD EPYC)."]}}